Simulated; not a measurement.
{"formula": "GeSe2", "space_group": "Fdd2", "property": "surface energy and band edges", "of": {"face": "(1 1 1)", "terminations": ["Se, with Se at 0.31 Å and 2 Se at 0.83 Å beneath it as cut", "Se, with Ge at 0.50 Å and Se at 1.48 Å beneath it as cut"]}, "method": {"name": "r²SCAN+rVV10 on a slab, with HSE06 for the band edges that are marked so", "program": "dft", "known_error": "We haven't tested such a face's values against measurement."}, "notes": ["The cut parts a slightly buckled plane of atoms, and a face that ends in the whole plane can have very different values.", "The cut breaks 2.3 Ge–Se (2.36 Å) bonds per nm², for the two new faces together.", "The slab's two sides differ, so its energy and stress are their means, and any pair of numbers is in the order of the terminations.", "The slab is bare and stoichiometric. A learned potential (PET-OMat) chose its cut and starting positions, from which r²SCAN+rVV10 relaxed it, with its middle held. A reconstruction may have been missed.", "The remaining notes are on the crystal's structure and ground state.", "The gap in r²SCAN+rVV10 is typically 20 to 30% too narrow, by our tests."], "caution": "Some of these results are doubtful; see the notes after them.", "values": {"mean_surface_energy_J_per_m2": 0.23, "ionisation_energy_eV": null, "electron_affinity_eV": null, "mean_tensile_surface_stress_averaged_over_directions_N_per_m": 0.2, "outer_atoms_move_out_from_slab_middle_A": [{"Se": -0.21}, {"Se": -0.19}]}, "structure": {"cell": {"a": 12.382, "b": 23.671, "c": 7.163}, "sites": [["Ge", "8a", 0, 0, 0], ["Ge", "16b", 0.1235, 0.1383, -0.0163], ["Se", "16b", 0.0484, 0.0746, 0.2051], ["Se", "16b", 0.0579, 0.1288, 0.6748], ["Se", "16b", 0.0866, 0.2306, 0.0891]], "relaxed_in": "r²SCAN+rVV10", "starting_structure": "a calculated one from the Materials Project", "slab": {"atoms": 54, "thickness_A": 18.0, "surface_cell": {"a": 7.15, "b": 12.37, "gamma": 98.3}}}, "ground_state": {"method": "r²SCAN+rVV10", "program": "dft", "energy_above_hull_meV_per_atom": 11, "magnetic_order": "none"}, "notes_on_the_results": {"notes": ["Once relaxed, the slab seems to have an electric field inside, which tilts its levels from one face to the other. So its levels are unreliable, and aren't given as values.", "Relaxing forms new Se–Se bonds of 2.33 Å.", "It moves Ge atoms by up to 1.5 Å, so the values are of a face that has rearranged, and may no longer end as it was cut.", "Another cut of this face, which the learned potential puts about as low or lower, wasn't calculated to the end or failed a check.", "The remaining notes are on the crystal's structure and ground state.", "The crystal lies 11 meV per atom above another structure of this formula, one from the Materials Project in space group I-42d."]}, "run_times": {"this_property": ["The learned potential PET-OMat, first guess at the structure, which DFT may not use (18 atoms): 13 s on 4 vCPUs (AMD EPYC).", "The learned potential PET-OMat, screening and relaxations of candidate slabs, 3 runs (at most 128 atoms): from 89 s (1 face) to 5.8 min (13 faces) on 16 vCPUs, summing to 9.4 min.", "r²SCAN+rVV10 single point, 24 runs: from 14 s (36 atoms, 4 k-points, cell with vacuum) to 13 min (108 atoms, 40 k-points, cell with vacuum) on 16 vCPUs, summing to 64 min.", "r²SCAN+rVV10 single point, 7 runs: from 22 s (18 atoms, 30 k-points) to 4.6 min (18 atoms, 440 k-points) on 4 vCPUs, summing to 10 min.", "r²SCAN+rVV10 relaxation in a fixed cell (36 atoms, 6 k-points, cell with vacuum, 7 steps): 5 s on one H100 GPU.", "r²SCAN+rVV10 relaxation in a fixed cell, 8 runs (cell with vacuum): from 76 s (36 atoms, 9 k-points, 9 steps) to 8.2 min (108 atoms, 6 k-points, 8 steps) on 16 vCPUs, summing to 28 min.", "r²SCAN+rVV10 single point with band energies, 4 runs (cell with vacuum): from 97 s (54 atoms, 6 k-points, bands at 17 k-points) to 8.7 min (108 atoms, 6 k-points, bands at 17 k-points) on 16 vCPUs (AMD EPYC), summing to 17 min.", "r²SCAN+rVV10 single point with band energies, 2 runs (18 atoms, bands at 1 k-point): 17 s (15 k-points) and 28 s (21 k-points) on 4 vCPUs.", "HSE06 single point with band energies (18 atoms, 21 k-points, bands at 3 k-points): 70 s on 16 vCPUs (AMD EPYC).", "HSE06 single point, 3 runs (cell with vacuum): from 6.1 min (36 atoms, 2 k-points) to 34 min (54 atoms, 2 k-points) on 16 vCPUs (AMD EPYC), summing to 67 min.", "HSE06 single point (72 atoms, 2 k-points, cell with vacuum): 12 min on 32 vCPUs (AMD EPYC).", "Together these used 57 vCPU-hours and 5 s of an H100.", "These runs were for 6 cuts of its faces together."]}}